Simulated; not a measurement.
{"property": "binding energies and charge levels of a defect pair", "host": "zinc-blende ZnTe", "formula": "ZnTe", "space_group": "F-43m", "defect": "Al on a site of Zn next to Al on a site of Zn", "symbol": "Al_Zn–Al_Zn", "method": "The defects' values and the gaps are calculated by DFT, and not measured. The main ones are the hybrid HSE06's, with r²SCAN's beside them where those were obtained. The program is the DFT code, a plane-wave PAW code, at 420 eV, with one mean-value k-point in each supercell. In every functional the cell is held at r²SCAN's lattice, and the host's sites and the distances between them are r²SCAN's. At each charge r²SCAN relaxed many starts in the small cell (sites, bonds made or broken, spins and random moves), and the best of those in the main cell. HSE06 then relaxed the best few at the charges that might be stable, with further starts where a carrier might settle on one atom. Charged cells have Kumagai and Oba's correction (Phys. Rev. B 89, 195205), by our own code, with the static permittivity. Band edges are the perfect crystal's in the same functional, a hybrid's from a coarse mesh plus r²SCAN's change to a fine one, and they aren't shifted to the measured gap. As a check of the size, r²SCAN's lowest structures were relaxed again in the large cell. There is no spin–orbit coupling, dispersion term or vibrational energy. Each run's spin is collinear and fixed. Open shells with no net spin were tried only on dangling bonds in a covalent crystal, or where some moments had turned over by themselves. Holes on separate anions were mostly tried only with parallel spins, so their net spin is undecided.", "known_error": "Against 60 measured levels of pairs, most of them in Si and none a deep one in an oxide, this method's HSE06 missed by 0.09 eV on average and by at most 0.42, so close levels or spins may be in the wrong order, and 14 of the 60 came out metastable or at or beyond a band's edge. Against 18 measured binding energies HSE06 missed by 0.21 eV on average and by at most 0.74, nearly always binding too strongly. Other functionals' values weren't checked against measurements. Levels in wide-gap oxides and nitrides are probably less sure, since they move with the share of exact exchange. The large cell moved about 95% of r²SCAN's levels and bindings by 0.09 eV or less, though it tends to move a layered host's further. Searching 61 defects again, with three times the random moves, found a lower state in HSE06 for 5 of them, by 0.2 to 0.5 eV, and at 7 of 183 stable charges.", "definitions": "The two parts are nearest neighbours of their kinds of site, and an interstitial lies beside its partner or on an atom beside it. A binding energy is the separate parts' energy less the pair's, so it's positive where they attract. At a fixed charge the parts share it in the cheapest way that their counted states allow, which may leave a hole (h⁺) or an electron (e⁻) to the crystal. At a given Fermi level each has its own stable charge, and electrons come and go at that level. A neutral defect is the lowest of its neutral state and its charged ones with their carriers given to the crystal, at the band's edge or self-trapped. Each charge has the lowest sites, shape and spin that were found for it, so a level may join states on unlike sites. Levels are thermodynamic. Stable charges, structures and unlabelled values are HSE06's. A level at or just beyond an edge is of a localised state, and may lie inside the real gap, above all where HSE06's is too narrow. Another functional's values are for the same charges, from its own valence band, and may lie outside its own gap. They're left out where no such state was obtained in it, or its lowest isn't counted. A state isn't counted if a carrier has over 30% of its weight spread on the far half of the atoms, so shallow, hydrogen-like levels are missing, and such a donor or acceptor shows as charged across the gap. Nor is one in which the host breaks down at an extreme charge, by joining its anions with more holes than the parts bring or by further atoms leaving their sites, though most that have a milder charge's shape do count, as do most pairs with v_O at +2. Such states weren't searched in full. A state's energy is its cell's less the perfect cell's, with its electrons exchanged at the valence band's top and no reservoir for its atoms. Its nearest atoms are in Å from its middle. An atom's moment is the spin in its share of the cell, which can be a neighbour's dangling bond's. A small v is a vacancy.", "notes_with_values_in_HSE06_unless_they_name_another_method": [], "band_gap_eV": {"HSE06": 2.24, "r2SCAN": 1.79}, "binding_energies": {"at_fixed_charge": [{"reaction": "Al_Zn(+1) + Al_Zn(+1) → Al_Zn–Al_Zn(+2)", "binding_eV": {"HSE06": -0.34, "r2SCAN": -0.33, "r2SCAN_in_the_large_cell": -0.33}}, {"reaction": "Al_Zn(+1) + Al_Zn(+1) + 2 e⁻ → Al_Zn–Al_Zn(0)", "binding_eV": {"HSE06": 0.66}}], "by_fermi_level_in_HSE06": [{"fermi_level": "the valence band's top", "reaction": "Al_Zn(+1) + Al_Zn(+1) → Al_Zn–Al_Zn(+2)", "binding_eV": {"HSE06": -0.34}}, {"fermi_level": "mid-gap", "reaction": "Al_Zn(+1) + Al_Zn(+1) → Al_Zn–Al_Zn(+2)", "binding_eV": {"HSE06": -0.34}}, {"fermi_level": "the conduction band's bottom", "reaction": "Al_Zn(+1) + Al_Zn(+1) + 2 e⁻ → Al_Zn–Al_Zn(0)", "binding_eV": {"HSE06": 0.66}}], "between_neutral_defects_in_HSE06": {"binding_eV": {"HSE06": 0.66}, "with_their_carriers_in_the_crystal": ["Al_Zn(+1)"]}, "further_apart_in_r2SCAN": {"charge": 2, "about": "Some pairings beyond nearest neighbours, on the nearest pair's kinds of site, each relaxed once at its spin, with no search. A negative energy means that it's bound more strongly.", "pairings": [{"sites_apart_Å": 6.11, "energy_above_the_nearest_pair_eV": {"r2SCAN": -0.11}}]}}, "stable_charges_in_HSE06": [2, 0], "charge_transition_levels": [{"transition": "(+2/0)", "above_valence_band_eV": {"HSE06": 1.74, "r2SCAN": 1.44, "r2SCAN_in_the_large_cell": 1.45}, "below_conduction_band_in_HSE06_eV": 0.5}], "levels_of_metastable_charges_between": [{"transition": "(+2/+1)", "above_valence_band_eV": {"HSE06": 2.17, "r2SCAN": 1.82}, "below_conduction_band_in_HSE06_eV": 0.07}, {"transition": "(+1/0)", "above_valence_band_eV": {"HSE06": 1.31, "r2SCAN": 1.06}, "below_conduction_band_in_HSE06_eV": 0.93}], "parts_alone": {"Al_Zn": {"stable_charges_in_HSE06": [1], "charge_transition_levels": [], "levels_at_or_just_beyond_an_edge_in_HSE06": [{"transition": "(+1/-1)", "above_valence_band_eV": {"HSE06": 2.27, "r2SCAN": 1.94, "r2SCAN_in_the_large_cell": 1.94}, "below_conduction_band_in_HSE06_eV": -0.03}]}}, "states": [{"method": "HSE06", "charge": 2, "stable_for_fermi_levels_eV": [0.0, 1.74], "net_spin_μB": 0, "structure": "One Al lies on a 4-fold site of Zn, with 4 Te at 2.62 to 2.67 Å. One Al lies on a 4-fold site of Zn, with 4 Te at 2.62 to 2.67 Å. Those two atoms are 4.36 Å apart.", "energy_eV": {"HSE06": 5561.058}, "of_which_Kumagai_Oba_correction_eV": 0.396, "nearest_atoms": ["Al 0.00 -1.54 1.54", "Al 0.00 1.54 -1.54", "Te 1.49 -0.01 3.06", "Te 1.49 3.06 -0.01", "Te 1.49 0.01 -3.06", "Te 1.49 -3.06 0.01", "Te -1.55 3.04 -3.04", "Te -1.55 -3.04 3.04", "Te -1.55 0.00 0.00"]}, {"method": "HSE06", "charge": 1, "stable_for_fermi_levels_eV": null, "net_spin_μB": 1, "structure": "One Al lies on a 4-fold site of Zn, with 4 Te at 2.63 to 2.64 Å. One Al lies on a 4-fold site of Zn, with 4 Te at 2.71 to 2.80 Å. Those two atoms are 4.12 Å apart. Its largest moments, in μB, are 0.33 on Al, 0.12 on Te, 0.10 on Te and 0.10 on Te.", "energy_eV": {"HSE06": 5563.224}, "of_which_Kumagai_Oba_correction_eV": 0.098}, {"method": "HSE06", "charge": 0, "stable_for_fermi_levels_eV": [1.74, 2.24], "net_spin_μB": 0, "structure": "One Al lies 0.63 Å from a 4-fold site of Zn, with 1 Al at 2.56 Å and 4 Te at 2.65 to 2.98 Å. One Al lies between the sites, with 1 Al at 2.56 Å, 3 Te at 2.66 to 2.75 Å and 2 Zn at 3.34 Å. A 4-fold site of Zn is empty, 3.81 Å from the Al and 1.52 Å from the Al. Those two atoms are 2.56 Å apart.", "energy_eV": {"HSE06": 5564.531}, "of_which_Kumagai_Oba_correction_eV": 0, "nearest_atoms": ["Al -1.49 1.49 -0.05", "Al 0.29 -0.29 0.44", "Te 2.60 -2.60 -1.80", "Te -0.29 3.50 1.20", "Te -3.50 0.29 1.20", "Te -0.38 -2.75 1.18", "Te 2.75 0.38 1.18", "Te -0.30 0.30 -2.18", "Te -3.22 3.22 -1.73", "Zn 1.24 1.94 2.73", "Zn -1.94 -1.24 2.73"], "next_state_found": {"method": "HSE06", "higher_by_eV": {"HSE06": 0.3}, "net_spin_μB": 0, "structure": "One Zn lies between the sites, with 2 Al at 2.61 Å and 3 Te at 2.63 to 2.71 Å. One Al lies 0.65 Å from a 4-fold site of Zn, with 1 Zn at 2.61 Å, 4 Te at 2.65 to 3.01 Å and 1 Al at 3.21 Å. One Al lies 0.64 Å from a 4-fold site of Zn, with 1 Zn at 2.61 Å, 4 Te at 2.64 to 3.01 Å and 1 Al at 3.21 Å. A 4-fold site of Zn is empty, 1.51 Å from the Zn, 3.81 Å from the Al and 3.82 Å from the Al."}}, {"method": "HSE06", "charge": -1, "stable_for_fermi_levels_eV": null, "net_spin_μB": 1, "structure": "One Al lies 0.58 Å from a 4-fold site of Zn, with 1 Al at 2.57 Å and 4 Te at 2.74 to 2.99 Å. One Al lies between the sites, with 1 Al at 2.57 Å, 3 Te at 2.70 to 2.74 Å and 2 Zn at 3.34 Å. A 4-fold site of Zn is empty, 3.85 Å from the Al and 1.54 Å from the Al. Those two atoms are 2.57 Å apart. Its largest moments, in μB, are 0.25 on Al.", "energy_eV": {"HSE06": 5567.175}, "of_which_Kumagai_Oba_correction_eV": 0.105}], "search": {"charges_tried": [-2, -1, 0, 1, 2, 3, 4], "r2SCAN_relaxations_in_the_small_cell": 285, "r2SCAN_relaxations_in_the_main_cell": 28, "HSE06_relaxations": 12}, "host_crystal": {"lattice": "relaxed in r²SCAN", "primitive_cell_Å": ["3.0569 -3.0569 0.0000", "-3.0569 0.0000 -3.0569", "3.0569 3.0569 0.0000"], "atoms_Å": ["Zn 0.0000 0.0000 0.0000", "Te 1.5284 -1.5284 -1.5284"], "static_permittivity_in_r2SCAN_xx_yy_zz": [10.5, 10.5, 10.5], "supercells": {"small": {"atoms": 64, "nearest_image_Å": 12.2}, "main": {"atoms": 216, "nearest_image_Å": 18.3, "matrix": [[-3, -6, -3], [-3, 0, 3], [-3, 0, -3]], "k_point": [0.23, -0.23, -0.25]}, "large": {"atoms": 384, "nearest_image_Å": 24.5}}}, "run_times": ["search of many r²SCAN relaxations, four at a time, in the small cell, 9 runs (64 atoms): 742 to 2,995 s each on 16 vCPUs (AMD EPYC, Intel Xeon).", "r²SCAN relaxation, in the main cell, 30 runs: 6 to 30 s each on one H100.", "HSE06 band edges, in the primitive cell (2 atoms): 12 s on 32 vCPUs (AMD EPYC).", "r²SCAN band edges, in the primitive cell, 2 runs (2 atoms): 6 to 27 s each on 32 vCPUs (AMD EPYC).", "HSE06 relaxation, in the main cell, 13 runs: 19 to 84 s each on one H100.", "r²SCAN relaxation, in the large cell, 3 runs: 12 to 20 s each on one H100."]}